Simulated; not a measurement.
{"material": "amorphous Zn₄₆Al₃₆In₁₈ oxide", "family": "amorphous oxide semiconductors", "design": {"base": "Zn", "second": "In", "second_percent": 18, "third": "Al", "third_percent": 36, "fourth": null, "fourth_percent": 0}, "nominal_atomic_percent": {"Al": 15.86, "In": 7.93, "O": 55.95, "Zn": 20.26}, "method": "One cell of this glass, which learned potentials quenched from the melt and DFT then relaxed. One cell's values scatter about the glass's. Springs kept the hot anions from pairing. So fast a quench leaves more disorder than a real glass has, and the composition may really crystallise or unmix. VASP then calculated the cells in r²SCAN+rVV10 at one k-point, without spin. A cell counts as relaxed if no force is over 0.15 eV/Å. A learned potential proposes how the ions follow a strain or a field, and directions in which it slides are pinned. That can leave one cell's modulus a fifth too high. The moduli are Voigt's averages, an upper bound. Neighbours are counted within 1.32 times the cation's usual distance to its three nearest anions, and their means are over the cations. The mean bond length averages each kind of bond's median. The formation energy is from the elements' crystals and molecules, whose runs had their own cutoff and k-meshes, with no correction. The electrons' responses are plain r²SCAN's. The spectrum is of independent electrons on a finer mesh, with the empty bands raised by HSE06's shift. Tauc's line is fitted where α is 30,000 to 200,000 per cm, and no gap is given where it ends well below the cells' lowest transitions. The index is at 633 nm, from ε∞ in a finite field, with that spectrum's dispersion.", "check_against_measurements": {"summary": "Against measurements on dense films and bulk glasses of oxides and oxynitrides, this method's mean error, and its root-mean-square error in a change, were: density 1% low and 5% (45 cases); Young's modulus 18% low and 21% (29 cases); index 1% high and 3% (34 cases); dielectric constant κ 3% low and 37% (76 cases); Tauc gap 13% low and 23% (31 cases, and 1 with no value). Over amorphous materials of all sorts, they were 1% high and 2% for 50 bond lengths, and 1% high and 13% for 53 coordination numbers. No formation energy or thermal conductivity was compared.", "properties": {"density": {"bar": "met", "least_change_taken_as_resolved": "12%"}, "Young's modulus": {"bar": "missed, with an error in a change of 21% (23% among films), against a bar of 11% and 64% for predicting no change", "least_change_taken_as_resolved": "26%"}, "refractive index": {"bar": "missed, with an error in a change of 4.1% among films, against a bar of 3.5% and 19% for predicting no change", "least_change_taken_as_resolved": "7%"}, "dielectric constant κ": {"bar": "missed, with an error in a change of 37% (45% among films), against a bar of 15% and 90% for predicting no change", "least_change_taken_as_resolved": "57%"}, "mean bond length": {"bar": "missed, with an error in a change of 2.7% among films, against a bar of 2% and 22% for predicting no change", "least_change_taken_as_resolved": "4%"}, "mean coordination number": {"bar": "missed, with an error in a change of 13% (15% among films), against a bar of 10% and 69% for predicting no change", "least_change_taken_as_resolved": "17%"}}}, "atoms_in_the_cell": {"Al": 16, "In": 8, "O": 56, "Zn": 20}, "density_g_per_cm3": 4.976, "youngs_modulus_gpa": 106.427, "mean_coordination": 4.591, "mean_bond_length_angstrom": 1.962, "formation_energy_ev_per_atom": -2.241, "static_dielectric_constant": 12.154, "refractive_index": 1.9, "bulk_modulus_gpa": 87.332, "shear_modulus_gpa": 41.032, "electronic_dielectric_constant": 3.484, "hse06_gap_between_levels_at_gamma_ev": 3.066, "failures": [], "structure_from_the_learned_potential": {"cubic_cell_side_angstrom": 10.649, "positions_angstrom": {"Al": [[6.654, 1.883, 9.364], [7.248, 9.929, 5.781], [9.022, 8.479, 7.932], [8.628, 5.943, 0.503], [1.173, 2.919, 7.918], [10.199, 1.858, 3.892], [8.123, 7.882, 3.248], [1.669, 0.761, 5.942], [3.538, 8.725, 10.051], [9.886, 4.822, 2.557], [2.568, 5.47, 6.535], [2.938, 6.218, 9.224], [4.43, 4.458, 3.625], [7.52, 1.47, 1.914], [4.768, 0.734, 0.862], [7.756, 2.167, 5.05]], "In": [[3.217, 7.316, 4.293], [4.272, 3.594, 9.096], [2.328, 2.701, 0.764], [9.453, 2.71, 10.273], [2.522, 6.09, 1.503], [7.444, 9.612, 0.172], [1.624, 8.63, 7.413], [1.428, 4.098, 4.359]], "O": [[2.108, 8.038, 2.681], [3.346, 7.901, 6.351], [8.751, 9.796, 6.719], [7.012, 6.787, 4.181], [7.627, 9.447, 4.137], [4.527, 2.847, 4.491], [8.334, 1.65, 8.758], [4.463, 2.494, 0.334], [0.704, 5.781, 2.324], [10.502, 3.785, 8.693], [4.224, 6.251, 2.667], [7.7, 8.464, 9.139], [9.408, 1.792, 5.518], [4.242, 9.264, 3.907], [5.986, 0.376, 10.137], [3.111, 0.942, 1.923], [1.6, 6.449, 7.957], [5.95, 0.722, 2.201], [6.894, 8.389, 1.86], [6.044, 8.814, 6.425], [3.801, 5.376, 5.1], [6.489, 6.194, 7.52], [6.046, 4.491, 2.746], [10.432, 0.254, 3.306], [6.39, 3.754, 9.16], [9.734, 7.956, 4.1], [3.791, 5.28, 7.892], [6.661, 0.917, 5.638], [1.399, 6.107, 5.203], [9.353, 4.973, 4.271], [8.221, 2.188, 3.341], [8.814, 6.559, 2.125], [2.505, 2.455, 9.027], [2.891, 3.896, 2.682], [7.084, 3.661, 5.692], [0.089, 3.273, 2.983], [2.929, 4.884, 10.446], [9.208, 4.342, 0.954], [8.592, 0.37, 1.072], [7.333, 2.491, 0.463], [9.181, 6.962, 6.954], [0.485, 1.782, 0.455], [1.479, 1.862, 4.59], [2.243, 7.488, 10.421], [1.139, 9.744, 5.731], [6.838, 5.916, 0.308], [3.421, 0.625, 6.293], [10.382, 8.922, 1.095], [1.764, 3.878, 6.555], [9.621, 6.537, 9.866], [5.168, 1.857, 8.061], [4.146, 9.633, 0.726], [10.591, 8.905, 8.557], [4.479, 7.384, 9.315], [0.76, 1.31, 7.353], [2.918, 9.691, 8.743]], "Zn": [[0.248, 7.995, 10.235], [7.427, 4.839, 4.133], [6.295, 4.026, 0.836], [2.957, 9.692, 2.357], [10.116, 6.443, 5.268], [5.949, 9.67, 3.123], [3.228, 1.857, 3.577], [10.521, 0.139, 1.386], [6.775, 4.303, 7.397], [10.109, 9.703, 4.743], [9.46, 0.995, 7.327], [6.509, 6.902, 9.346], [0.183, 7.714, 2.497], [3.506, 0.801, 8.34], [4.875, 7.23, 7.291], [10.356, 5.685, 8.324], [5.034, 1.984, 6.089], [4.339, 9.644, 5.816], [6.043, 6.576, 2.103], [7.306, 7.076, 6.03]]}}, "structure_relaxed_by_dft": {"cubic_cell_side_angstrom": 10.585, "positions_angstrom": {"Al": [[6.613, 1.828, 9.311], [7.203, 9.869, 5.755], [8.956, 8.396, 7.903], [8.476, 5.81, 0.473], [1.155, 2.908, 7.864], [10.2, 1.794, 3.764], [8.071, 7.805, 3.221], [1.635, 0.743, 5.876], [3.496, 8.688, 10.021], [9.858, 4.757, 2.449], [2.543, 5.458, 6.496], [2.882, 6.184, 9.194], [4.426, 4.514, 3.723], [7.479, 1.531, 1.88], [4.778, 0.734, 0.881], [7.777, 2.133, 5.006]], "In": [[3.167, 7.362, 4.289], [4.285, 3.577, 9.015], [2.305, 2.729, 0.798], [9.391, 2.584, 10.219], [2.545, 6.074, 1.537], [7.614, 9.542, 0.209], [1.574, 8.602, 7.39], [1.299, 4.085, 4.33]], "O": [[2.046, 8.059, 2.649], [3.304, 7.916, 6.353], [8.717, 9.684, 6.655], [7.008, 6.716, 4.188], [7.606, 9.391, 4.115], [4.508, 2.91, 4.584], [8.284, 1.558, 8.694], [4.462, 2.529, 0.366], [0.664, 5.796, 2.173], [10.388, 3.723, 8.622], [4.218, 6.292, 2.712], [7.619, 8.437, 9.069], [9.416, 1.637, 5.413], [4.2, 9.266, 3.908], [6.02, 0.33, 10.152], [3.123, 1.017, 1.947], [1.557, 6.411, 7.915], [5.941, 0.76, 2.242], [6.896, 8.342, 1.851], [6.012, 8.751, 6.391], [3.887, 5.483, 5.178], [6.453, 6.149, 7.494], [6.003, 4.47, 2.793], [10.45, 0.174, 3.208], [6.383, 3.695, 9.028], [9.683, 7.896, 4.019], [3.736, 5.25, 7.867], [6.65, 0.93, 5.617], [1.44, 6.112, 5.134], [9.505, 4.856, 4.238], [8.236, 2.208, 3.295], [8.664, 6.366, 2.137], [2.503, 2.496, 8.957], [2.887, 3.971, 2.77], [7.211, 3.661, 5.633], [0.161, 3.188, 2.79], [2.916, 4.855, 10.424], [9.172, 4.25, 0.877], [8.627, 0.556, 0.983], [7.22, 2.526, 0.444], [9.152, 6.889, 6.91], [0.574, 1.684, 0.338], [1.451, 1.859, 4.534], [2.175, 7.456, 10.383], [1.096, 9.668, 5.673], [6.689, 5.815, 0.299], [3.376, 0.642, 6.248], [9.961, 8.833, 1.009], [1.713, 3.879, 6.488], [9.45, 6.47, 9.783], [5.13, 1.755, 8.066], [4.092, 9.606, 0.759], [10.496, 8.869, 8.557], [4.403, 7.336, 9.28], [0.778, 1.283, 7.319], [2.844, 9.648, 8.732]], "Zn": [[0.203, 7.865, 10.197], [7.511, 4.805, 4.06], [6.043, 3.941, 0.896], [2.903, 9.723, 2.387], [10.092, 6.439, 5.224], [5.91, 9.612, 3.106], [3.257, 1.915, 3.608], [10.513, 0.094, 1.298], [6.841, 4.276, 7.323], [9.962, 9.666, 4.714], [9.428, 0.93, 7.288], [6.411, 6.906, 9.308], [0.152, 7.715, 2.401], [3.404, 0.807, 8.309], [4.799, 7.062, 7.19], [10.231, 5.609, 8.257], [5.015, 1.961, 6.121], [4.323, 9.607, 5.845], [6.019, 6.527, 2.086], [7.246, 7.054, 6.02]]}}, "run_times": ["melt and quench on the learned potential PET-MAD-S 1.6 (with VASP's single points, to correct its pressure), 6 runs (100 to 102 atoms): 2,926 to 3,509 s each on 16 vCPUs (AMD EPYC).", "r²SCAN+rVV10 relaxation in VASP, 6 runs (100 to 102 atoms): 529 to 3,512 s each on 16 vCPUs (AMD EPYC, Intel Xeon).", "r²SCAN response to a field in VASP, 4 runs (100 to 102 atoms): 1,446 to 2,490 s each on 16 vCPUs (AMD EPYC).", "r²SCAN+rVV10 force constants in VASP, 4 runs (100 to 102 atoms): 1,572 to 1,807 s each on 16 vCPUs (AMD EPYC, Intel Xeon).", "r²SCAN+rVV10 elastic constants in VASP, 6 runs (100 to 102 atoms): 1,835 to 3,130 s each on 16 vCPUs (AMD EPYC, Intel Xeon).", "HSE06 levels in VASP, 4 runs (100 to 102 atoms): 185 to 309 s each on 16 vCPUs (AMD EPYC).", "r²SCAN optical spectrum in VASP, 4 runs (100 to 102 atoms): 1,242 to 1,897 s each on 16 vCPUs (AMD EPYC, Intel Xeon)."]}